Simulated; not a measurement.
{"formula": "Zr2Pd3Au3", "space_group": "R32", "property": "orbital make-up of the electronic states", "method": {"name": "r²SCAN, with Löwdin's projections of the states", "program": "our DFT code", "known_error": "In our tests on 61 crystals, our DFT code and VASP agreed within 0.05 eV on a centre and 1 point on a share nine times in ten, but another choice of orbitals often changes a share by 10 to 60% of itself, and typically moves a centre by 0.1 eV, or by 0.3 for an early metal's d and 0.7 for a metal's p."}, "notes": ["Our DFT code projects the states on free atoms' orbitals, made orthogonal by Löwdin's method, and our own script averages over energy, so counts and shares are approximate.", "A shell's centre is the mean energy of the middle 80% of its filled states, over all its element's atoms, and its marks are the means around their 10% and 90% points. Its count includes its share of the bonds, so a formally empty shell has one too.", "Energies are from the Fermi level, and states are counted down to −12 eV, or −17 for Zr 4d. A shell may have gaps between its marks, so its centre is a mean and needn't be a level. Weight in a distant band can pull a mark far out, and the centre too.", "Densities of states are of both spins, and are converged to about 5%, except beside narrow peaks and in dips. Those at the Fermi level are averaged over about 0.1 eV, so beside a steep edge they take in its tail.", "The rest of the states lies in shells that aren't named, such as most elements' outer s, or in no orbital, as between the atoms. Most metals' empty p shells aren't projected on, so their neighbours' counts and shares take in part of that weight.", "These states are calculated without spin–orbit coupling, which would split Au 5d."], "structure": {"cell": {"a": 7.352, "c": 8.954}, "sites": [["Zr", "6c", 0, 0, 0.2477], ["Pd", "9d", 0.2495, 0, 0], ["Au", "9e", 0.747, 0, 0.5]], "relaxed_in": "r²SCAN", "starting_structure": "a calculated one from the Alexandria database"}, "values": {"filled_shells": {"Zr 4d": {"electrons_per_atom": 3.0, "centre_eV": -2.62, "lower_mark_eV": -5.8, "upper_mark_eV": -0.2}, "Pd 4d": {"electrons_per_atom": 9.3, "centre_eV": -2.82, "lower_mark_eV": -5.2, "upper_mark_eV": -1.6}, "Au 5d": {"electrons_per_atom": 9.6, "centre_eV": -4.87, "lower_mark_eV": -6.0, "upper_mark_eV": -2.5}}, "states_at_the_fermi_level_per_eV_per_atom": 0.36, "mean_states_per_eV_per_atom_in_ranges_from_the_fermi_level": {"−1.5 to 0 eV": 0.46, "−0.3 to 0 eV": 0.61, "0 to 0.3 eV": 0.22, "0 to 1.5 eV": 0.16}, "shares_at_the_fermi_level_percent": {"Zr 4d": 50, "Pd 4d": 16, "Au 5d": 6, "the rest": 27}, "states_at_the_fermi_level_per_eV_per_atom_of_its_element": {"Zr 4d": 0.73, "Pd 4d": 0.15, "Au 5d": 0.062}}, "ground_state": {"method": "r²SCAN", "program": "our DFT code", "energy_above_hull_meV_per_atom": 38, "magnetic_order": "none"}, "notes_on_the_results": {"notes": ["Within 1.5 eV of the Fermi level the density of states, per eV and atom and averaged over about 0.1 eV, is highest (1.00) at the lower end of that range. Within 1.5 eV of the Fermi level it is lowest (0.057) at +0.80 eV."]}, "run_times": {"this_property": ["Our DFT code, r²SCAN single point with density of states (8 atoms, 7×7×7 k-mesh, 13×13×13 k-mesh for the density of states): 24 s on 16 vCPUs (AMD EPYC)."]}}